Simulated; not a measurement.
{"formula": "InGaSb2", "space_group": "R3m", "property": "vacancy", "of": {"defect": "Ga vacancy", "charge": 0}, "method": {"name": "r²SCAN+rVV10 supercell, relaxed in a fixed cell", "program": "dft", "known_error": "In 25 pure metals the vacancy's energy was 0.3 eV from the measured one on average and up to 1.1 eV off; no alloy or metallic compound was checked, and of magnetic compounds only two oxides, whose O vacancies were 0.3 and 0.9 eV too high."}, "notes": ["The values leave out spin–orbit coupling."], "caution": "The crystal's structure or ground state is in some doubt; see the notes after the results.", "structure": {"cell": {"a": 4.463, "c": 21.955}, "sites": [["In", "3a", 0, 0, 0], ["Ga", "3a", 0, 0, 0.4992], ["Sb", "3a", 0, 0, 0.1284], ["Sb", "3a", 0, 0, 0.6195]], "relaxed_in": "r²SCAN+rVV10", "starting_structure": "a calculated one from the Alexandria database"}, "values": {"formation_energy_with_its_atom_put_in_its_element_eV": null, "element_as": null, "change_of_net_moment_muB": null}, "ground_state": {"method": "r²SCAN+rVV10", "program": "dft", "energy_above_hull_meV_per_atom": 24, "magnetic_order": "none"}, "notes_on_the_results": {"notes": ["Its energy isn't settled. It seems to shift the Fermi level of so small a supercell, which can make its energy far too high. In a supercell of 48 atoms that repeats every 11.8 Å, the calculation gave 2.29 eV for the vacancy, against α-Ga (space group Cmce). A lone vacancy's energy in this crystal may be very different, so nothing here counts as a value. A learned potential (PET-OMat) gave DFT its first guess.", "The remaining notes are on the crystal's structure and ground state.", "Another structure of this formula, one from Alexandria in space group I-42d, lies 18 meV per atom below the crystal.", "The ground state's bands, in r²SCAN+rVV10, touch or overlap only slightly, and that functional can close a real gap."]}, "run_times": {"this_property": ["The learned potential PET-OMat, relaxations of a supercell with a vacancy (47 atoms, 1 defect position): 41 s on 16 vCPUs (AMD EPYC).", "r²SCAN+rVV10 relaxation in a fixed cell, 3 runs (12 k-points): from 43 s (47 atoms, 5 steps) to 67 s (47 atoms, 7 steps) on 16 vCPUs (AMD EPYC), summing to 2.6 min.", "r²SCAN+rVV10 single point, 2 runs (4 atoms): 9 s (144 k-points) and 37 s (1,200 k-points) on 4 vCPUs (AMD EPYC).", "r²SCAN+rVV10 single point, 2 runs (47 atoms): 19 s (12 k-points) and 2.1 min (100 k-points) on 16 vCPUs (AMD EPYC).", "Together these used 96 vCPU-minutes.", "Its runs, timed or not, include those on the perfect crystal, but not any shared ones behind its element's energy."]}}